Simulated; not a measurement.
{"formula": "LaPdIn2", "space_group": "Cmcm", "property": "vacancy", "of": {"defect": "Pd vacancy", "charge": 0}, "method": {"name": "r²SCAN supercell, relaxed in a fixed cell", "program": "dft", "known_error": "In 25 pure metals the vacancy's energy was 0.3 eV from the measured one on average and up to 1.1 eV off; no alloy or metallic compound was checked, and of magnetic compounds only two oxides, whose O vacancies were 0.3 and 0.9 eV too high."}, "notes": ["It is in a supercell of 48 atoms that repeats every 10.8 Å.", "In the compound the chemical potential of Pd is at most its element's, and wherever it is lower, the vacancy costs less by as much."], "caution": "The crystal's structure or ground state is in some doubt; see the notes after the results.", "structure": {"cell": {"a": 4.679, "b": 10.833, "c": 7.528}, "sites": [["La", "4c", 0, 0.0755, 0.25], ["Pd", "4c", 0, 0.7941, 0.25], ["In", "8f", 0, 0.3596, 0.0512]], "relaxed_in": "r²SCAN", "starting_structure": "a measured one from the Crystallography Open Database"}, "values": {"formation_energy_with_its_atom_put_in_its_element_eV": 1.98, "the_same_with_no_atom_moved_eV": 2.12, "element_as": "fcc Pd (space group Fm-3m, ferromagnetic in r²SCAN, unlike the real metal; the moments lower that metal by about 10 meV per Pd atom)", "change_of_net_moment_muB": 0.0}, "ground_state": {"method": "r²SCAN", "program": "dft", "energy_above_hull_meV_per_atom": 4, "magnetic_order": "none"}, "notes_on_the_results": {"notes": ["Relaxing moves the nearest atoms: 6 In by between 0.09 Å inwards and 0.03 Å outwards; 3 La by 0.04 to 0.35 Å inwards.", "A learned potential (PET-OMat) gave DFT its first guess, and found no other low minimum by pushing the atoms around this vacancy. From the undistorted crystal, DFT reached the same energy.", "The remaining notes are on the crystal's structure and ground state.", "Learned potentials relaxed some other structures of this formula and put them higher, and DFT didn't calculate them, so one may still be lower."]}, "run_times": {"this_property": ["The learned potential PET-OMat, relaxations of a supercell with a vacancy (47 atoms, 1 defect position): 37 s on 16 vCPUs (AMD EPYC).", "r²SCAN relaxation in a fixed cell, 2 runs (16 k-points, 4 steps): 23 s (47 atoms) and 83 s (48 atoms) on 16 vCPUs.", "r²SCAN relaxation in a fixed cell (47 atoms, 16 k-points, 6 steps): 82 s on 4 vCPUs (AMD EPYC 9R45).", "r²SCAN single point, 7 runs: from 14 s (8 atoms, 96 k-points) to 5.0 min (47 atoms, 16 k-points, spin-polarised) on 4 vCPUs, summing to 14 min.", "r²SCAN single point (47 atoms, 144 k-points): 1.8 min on 16 vCPUs (Intel Xeon).", "Together these used 2.2 vCPU-hours.", "Its runs, timed or not, include those on the perfect crystal, but not any shared ones behind its element's energy."]}}